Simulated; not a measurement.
{"formula": "LaSc3(BO3)4", "space_group": "R32", "property": "effective masses", "method": {"name": "r²SCAN without spin–orbit coupling or phonons, as the bare bands' conductivity masses, averaged over each edge's carriers at 300 K", "program": "The DFT code and BoltzTraP2 26.3.1", "known_error": "We have no test on bands as narrow as its electrons', whose masses depend strongly on the functional, and whose real carriers often hop as small polarons, while in our tests the holes' masses of nine semiconductors were 13% off HSE06's."}, "notes": ["A carrier's mass is the harmonic mean over directions.", "The distance to the next band is the least at one k-point, among the states within 0.1 eV of the edge.", "A density-of-states mass gives the effective density of states at 300 K, and can lie under the conductivity mass where a band isn't parabolic.", "Values are capped at 50 mₑ. A heavier mass is only rough, and the interpolation's noise can make it far too light.", "Coordinates of k are in the reciprocal axes of the conventional cell.", "The remaining notes are on the crystal's structure and ground state.", "The gap in r²SCAN is typically 20 to 30% too narrow, by our tests."], "structure": {"cell": {"a": 9.836, "c": 7.97}, "sites": [["La", "3a", 0, 0, 0], ["Sc", "9d", 0.4513, 0, 0], ["B", "3b", 0, 0, 0.5], ["B", "9e", 0.5508, 0, 0.5], ["O", "9e", 0.1403, 0, 0.5], ["O", "9e", 0.4106, 0, 0.5], ["O", "18f", 0.0207, 0.8075, 0.1824]], "relaxed_in": "r²SCAN", "starting_structure": "a calculated one from the Materials Project"}, "values": {"electron_mass_mₑ": "over 50", "electron_masses_by_direction_mₑ": {"in the ab plane": "over 50", "along c": 46}, "electron_density_of_states_mass_mₑ": 39, "effective_density_of_conduction_states_at_300_K_per_cm3": 6e+21, "conduction_bottom_at": "Γ", "distance_to_the_next_conduction_band_eV": 0.0, "hole_mass_mₑ": 2.1, "hole_masses_by_direction_mₑ": {"in the ab plane": 1.9, "along c": 2.6}, "hole_density_of_states_mass_mₑ": 1.9, "effective_density_of_valence_states_at_300_K_per_cm3": 6.4e+19, "valence_top_at": "Γ", "distance_to_the_next_valence_band_eV": 0.33}, "ground_state": {"method": "r²SCAN", "program": "dft", "energy_above_hull_meV_per_atom": 0, "magnetic_order": "none"}, "notes_on_the_results": {"notes": ["Electrons, whose edge lies at Γ: 74 mₑ in the ab plane and 46.2 along c, with a harmonic mean of 62. Their density-of-states mass, with all bands and valleys, is 38.6 mₑ. At the edge's own wavevector, the next band lies 0.08 eV higher. Among the states within 0.1 eV of the edge, that vertical distance falls to zero.", "HSE06 puts the conduction bottom near zone-boundary point k = (1, 0, 0), so the electrons' masses may differ from these."]}, "run_times": {"this_property": ["r²SCAN single point with band energies, 2 runs (20 atoms, 54 k-points): 16 s (bands at 40 k-points) and 24 s (bands at 1 k-point) on 4 vCPUs.", "r²SCAN single point with band energies, 3 runs (20 atoms, 54 k-points): from 12 s (bands at 96 k-points) to 31 s (bands at 320 k-points) on 16 vCPUs (AMD EPYC), summing to 70 s.", "BoltzTraP2, band interpolation and Boltzmann transport (20 atoms, 15 bands, 100 irreducible k-points): 7 s on 4 vCPUs (Intel Xeon).", "Together these used 22 vCPU-minutes."]}}